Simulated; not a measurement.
{"formula": "BaCN2", "space_group": "R-3c", "property": "relaxed structure and formation energy", "method": {"name": "r²SCAN", "program": "dft", "known_error": "On compounds other than oxides and halides in our tests, it missed measured formation enthalpies by 0.06 eV per atom and volumes by 1.6% on average. Its competing phases and elements may have used any of our builds. Put on one zero, their energies agreed within 0.13 meV per atom in nine of ten, but about one magnetic run in fifty ended in another state."}, "notes": ["A learned potential took the relaxation's first steps, and DFT finished it. No distortion of lower symmetry was looked for, except any that an order of spins or orbitals brings, so the crystal may be unstable against one.", "The hull is built from a list of measured and predicted phases of these elements, in the same method. Most of those were relaxed by a learned potential and then loosely by DFT, which in a few left the potential's cell as it was.", "The formation energy is relative to bcc Ba, graphite and N₂ molecules.", "A real form can lie above another if it is made at high pressure or temperature. DFT can also misrank two forms, as r²SCAN puts rutile above anatase, and hcp Co above bcc.", "The gap in r²SCAN is typically 20 to 30% too narrow, by our tests."], "values": {"formation_energy_eV_per_atom": -0.888, "energy_above_hull_meV_per_atom": 53, "cohesive_energy_eV_per_atom": 5.7, "band_gap_eV": 2.58, "gap_is_direct": true, "least_direct_gap_eV": 2.58, "density_g_per_cm3": 3.68, "volume_Å3_per_atom": 20.03, "magnetic_order": "none", "dimensions_of_bonding": 3, "is_polar": false, "nearest_neighbours_Å": {"C–N": 1.23, "Ba–N": 2.75}, "neighbours": {"Ba": "6 N (2 at 2.75, 2 at 2.87 and 2 at 2.88 Å) and 2 C at 3.17 Å [2 more C at 3.35 Å]", "C": "2 N at 1.23 Å (178° apart) and 2 Ba at 3.17 Å", "N": "1 C at 1.23 Å and 3 Ba (1 at 2.75, 1 at 2.87 and 1 at 2.88 Å)"}, "lowest_mixture_of_other_formulas": [{"formula": "BaN2", "space_group": "C2/c", "share_of_atoms": 0.75, "formation_energy_eV_per_atom": -0.68, "structure_is_from": "the Materials Project"}, {"formula": "C", "share_of_atoms": 0.25}], "energy_above_that_mixture_meV_per_atom": -378}, "measured": ["Measured on BaCN2 (orthorhombic, Pn21a or Pnma): density 3.11 g/cm³ (single crystal, X-ray density, X-ray diffraction).", "Measured on BaCN2 (phase not stated): formation enthalpy -63.6 kcal/mol (298 K).", "Measured on BaCN2 (phase not stated): formation enthalpy -63.8 kcal/mol (298 K)."], "structure": {"cell": {"a": 14.879, "c": 7.522}, "sites": [["Ba", "18e", 0.2084, 0, 0.25], ["C", "18e", 0.783, 0, 0.25], ["N", "36f", 0.0465, 0.2392, 0.8931]], "relaxed_in": "r²SCAN", "before_relaxation": {"source": "a calculated one from the Materials Project", "space_group": "R-3c", "cell": {"a": 15.189, "c": 7.527}, "sites": [["Ba", "18e", 0.2101, 0, 0.25], ["C", "18e", 0.7837, 0, 0.25], ["N", "36f", 0.0489, 0.2401, 0.8911]]}}, "notes_on_the_results": {"notes": ["Through its 6 N, Ba shares edges with 4 Ba, and corners with 4 Ba (Ba–N–Ba 120°). That count leaves out C.", "The crystal lies 53 meV per atom above another structure of this formula, one from our own calculations in space group I4/mcm. That structure has a formation energy of −0.941 eV per atom and 16.4 Å³ per atom, and is listed with 8 atoms in its primitive cell. On its own mesh of k-points, that structure's gap is 3.0 eV in r²SCAN.", "The relaxed crystal is itself among the listed phases, one from the Materials Project, and the Materials Project or the COD lists a sample in its space group.", "No moments survive from a start with parallel spins.", "The band gap is direct, at Γ."]}, "run_times": {"relaxation_and_ground_state": ["r²SCAN single point, 2 runs (24 atoms): 15 s (3×3×3 k-mesh, spin-polarised) and 15 s (80 k-points) on 4 vCPUs (AMD EPYC).", "r²SCAN relaxation (24 atoms, 3×3×3 k-mesh, 5 steps): 10 s on 16 vCPUs (AMD EPYC).", "r²SCAN single point with band energies (24 atoms, 3×3×3 k-mesh, bands at 42 k-points): 11 s on 16 vCPUs (AMD EPYC).", "r²SCAN single point with band energies (24 atoms, 3×3×3 k-mesh, bands at 14 k-points): 16 s on 4 vCPUs (AMD EPYC).", "Together these used 8.7 vCPU-minutes."]}}